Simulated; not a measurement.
{"formula": "CuInTe2", "space_group": "I-42d", "property": "point defect", "of": {"defect": "In on Te's site"}, "method": {"name": "r²SCAN+rVV10 supercell at one k-point, searched from several starting structures in PBEsol, corrected for its size, and set against HSE06's band edges", "program": "VASP 6.6.1, with our DFT code for the band edges and the permittivity, and pydefect 0.10.1 for the correction", "known_error": "This sort of defect wasn't checked systematically, but donors' levels deeper than 0.1 eV were 0.4 eV from measured ones on average, and anion vacancies' 0.6 eV; formation energies were 0.5 eV off for Schottky and Frenkel pairs, nearly all in halides, and a like calculation of neutral oxygen vacancies was 0.8 eV off."}, "notes": ["The remaining notes are on the crystal's structure and ground state.", "The ground state's two gaps alone don't show whether spin–orbit coupling has inverted the bands.", "r²SCAN+rVV10 puts Cu's and Ag's filled d levels too high, so such a compound's gap is typically 0.6 to 1.1 eV too narrow, and can close.", "With spin–orbit coupling a gap in r²SCAN+rVV10 is usually too narrow, unless the bands are inverted, so it needn't be nearer the real one than the gap without."], "caution": "Some of these results are doubtful; see the notes after them.", "structure": {"cell": {"a": 6.197, "c": 12.416}, "sites": [["Cu", "4a", 0, 0, 0], ["In", "4b", 0, 0, 0.5], ["Te", "8d", 0.2157, 0.25, 0.125]], "relaxed_in": "r²SCAN+rVV10", "starting_structure": "a measured one from the Crystallography Open Database"}, "values": {"host_band_gap_eV": 1.02, "stable_charges": [0, -1], "further_charges_may_be_stable": true, "transition_levels": [{"charges": "0/-1", "above_valence_band_eV": null, "below_conduction_band_eV": null}], "formation_energy_with_fermi_level_at_valence_band_top_eV": {"0": null, "-1": 2.68, "-2": 4.24}, "formation_energy_with_fermi_level_in_mid_gap_eV": null, "growth_for_these_energies": {"favours_the_defect": "most", "chemical_potentials_from_elements_at_0_K_eV": {"In": -0.42, "Te": -0.45}, "in_equilibrium_with": ["elemental Cu", "solid InTe (structure by analogy)"]}, "opposite_growth": {"chemical_potentials_from_elements_at_0_K_eV": {"In": -1.19, "Te": 0.0}, "in_equilibrium_with": ["elemental Te", "solid Cu₅Te₄ from our own calculations"], "adds_to_formation_energy_eV": 1.22}, "unpaired_electrons": {"0": 1, "-1": 0}}, "ground_state": {"method": "r²SCAN+rVV10", "program": "our DFT code", "energy_above_hull_meV_per_atom": 0, "magnetic_order": "none"}, "notes_on_the_results": {"notes": ["Charges from +1 to −3 were calculated, in a supercell of 48 atoms whose images lie 11.6 Å apart. There, at one mean-value k-point, away from Γ, VASP relaxed 14 defect structures with PBEsol, and then, with r²SCAN+rVV10, the best at each charge that the defect held. A relaxation stops, often at its first step in the second functional, once it is predicted to gain under 4 meV more in the first or 8 meV in the second, and that gain is counted. One that runs out of steps may have up to 50 meV left. The size correction (after Kumagai and Oba) uses a static permittivity of 12.0 to 12.4 by axis, from our DFT code's perturbation theory with r²SCAN. That functional gives this crystal a direct gap of only 0.48 eV, so the permittivity is a rough one, from a coarse k-mesh that avoids the points of high symmetry.", "Aligned by the mean electrostatic potential, HSE06's valence-band top lies 0.39 eV below r²SCAN+rVV10's, and its conduction-band bottom 0.16 eV above r²SCAN+rVV10's, whose gap is 0.47 eV with the supercell's settings. These values leave out spin–orbit coupling, which narrows the ground state's gap by 0.18 eV. Unless it is said below, a deep level stays put while those edges move, so its depth changes by that edge's shift.", "It isn't clear whether one of its orbitals shifts with a band edge from r²SCAN to HSE06, which leaves its donor level (between 0.59 and 1.02 eV below the conduction-band bottom) and its acceptor level (between 0.32 and 0.72 eV above the valence-band top) unsettled.", "At a charge of −1, it has 2 Cu at 2.58 to 2.74 Å and 2 In at 2.86 Å, where Te had 2 Cu at 2.57 Å and 2 In at 2.81 Å, and lies 0.7 Å off the site. At a charge of 0, with one unpaired electron, it has 2 Cu at 2.63 to 2.74 Å and 2 In at 2.83 Å, where Te had 2 Cu at 2.57 Å and 2 In at 2.81 Å, and lies 0.5 Å off the site.", "At a charge of −1 the defect can capture a hole from the valence-band top, which frees 0.72 eV. Its luminescence isn't settled, since its level (0/−1) turns on whether one of its orbitals moves with a band edge, which is in doubt, so these numbers are only for information. The atoms then move, by 5.3 amu^½ Å in mass-weighted distance, and give 0.17 eV to phonons, so the emission peaks at 0.54 eV. Of that relaxation, 0.02 eV is the correction for the cell's size, mostly for the ions' polarisation beyond it. The motion and its forces are only those within the cell. By the forces that set off that motion, the phonons' mean energy is 10 meV, and so the Huang–Rhys factor is 17. That makes the band 0.10 eV wide at half its height in the cold, and 0.22 eV at 300 K. The two states' parabolas cross 0.42 eV up, which is the classical barrier to capture without light. Any error in HSE06's gap passes into these energies.", "These numbers aren't settled, and are only for information. With the Fermi level at the valence-band top, the formation energy came out at 2.32 eV at a charge of +1 and 1.97 eV at 0. Counted from the valence-band top, the runs put the level (0/−1) at 0.71 eV. In mid-gap the formation energy came out at 1.97 eV.", "With the Fermi level at the valence-band top, the formation energy is 6.17 eV at a charge of −3. By these runs that charge is never stable, and in a larger cell the defect may not keep it.", "At a charge of −2, where it isn't stable, the last carriers may be the band's own, which only so small a cell holds near the defect. Only the nearest neighbours are listed, so longer bonds may be left out."]}, "run_times": {"this_property": ["Our DFT code, r²SCAN single point, 2 runs (8 atoms): 7 s (36 k-points) and 10 s (144 k-points) on 4 vCPUs (AMD EPYC).", "Our DFT code, r²SCAN single point with band energies, 3 runs (8 atoms): from 9 s (75 k-points, bands at 4 k-points) to 18 s (5×5×5 k-mesh, bands at 61 k-points) on 4 vCPUs (AMD EPYC), summing to 38 s.", "Our DFT code, HSE06 single point with band energies (8 atoms, 75 k-points, bands at 1 k-point): 62 s on 16 vCPUs (AMD EPYC).", "Our DFT code, r²SCAN DFPT permittivity and Born charges with their ground state (8 atoms, 32 k-points): 6.4 min on 4 vCPUs (AMD EPYC).", "Our DFT code, r²SCAN DFPT Γ-point phonons with their ground state (8 atoms, 32 k-points): 18 min on 4 vCPUs (AMD EPYC).", "pydefect, finite-size charge corrections, 16 runs: 2 to 3 s each on 4 vCPUs (AMD EPYC), summing to 33 s.", "Its runs, timed or not, include those on the perfect crystal, and any on an element, but not those behind its hull of competing phases."]}}